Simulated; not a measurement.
{"formula": "ScRh3C", "space_group": "Pm-3m", "property": "orbital make-up of the electronic states", "method": {"name": "r²SCAN, with Löwdin's projections of the states", "program": "our DFT code", "known_error": "In our tests on 61 crystals, our DFT code and VASP agreed within 0.05 eV on a centre and 1 point on a share nine times in ten, but another choice of orbitals often changes a share by 10 to 60% of itself, and typically moves a centre by 0.1 eV, or by 0.3 for an early metal's d and 0.7 for a metal's p."}, "notes": ["Our DFT code projects the states on free atoms' orbitals, made orthogonal by Löwdin's method, and our own script averages over energy, so counts and shares are approximate.", "A shell's centre is the mean energy of the middle 80% of its filled states, over all its element's atoms, and its marks are the means around their 10% and 90% points. Its count includes its share of the bonds, so a formally empty shell has one too.", "Energies are from the Fermi level, and states are counted down to −12 eV, or −17 for Sc 3d and C 2p. A shell may have gaps between its marks, so its centre is a mean and needn't be a level. Weight in a distant band can pull a mark far out, and the centre too.", "Densities of states are of both spins, and are converged to about 5%, except beside narrow peaks and in dips. Those at the Fermi level are averaged over about 0.1 eV, so beside a steep edge they take in its tail.", "The rest of the states lies in shells that aren't named, such as most elements' outer s, or in no orbital, as between the atoms. Most metals' empty p shells aren't projected on, so their neighbours' counts and shares take in part of that weight.", "The d shell of Sc is wide enough to take in part of the neighbours' states, so its weight in the filled states and at the Fermi level can be too high."], "structure": {"cell": {"a": 4.069}, "sites": [["Sc", "1a", 0, 0, 0], ["Rh", "3c", 0, 0.5, 0.5], ["C", "1b", 0.5, 0.5, 0.5]], "relaxed_in": "r²SCAN", "starting_structure": "a calculated one from the Materials Project"}, "values": {"filled_shells": {"Sc 3d": {"electrons_per_atom": 1.6, "centre_eV": -3.02, "lower_mark_eV": -5.0, "upper_mark_eV": -1.4}, "Rh 4d": {"electrons_per_atom": 8.1, "centre_eV": -3.08, "lower_mark_eV": -5.8, "upper_mark_eV": -1.1}, "C 2p": {"electrons_per_atom": 3.1, "centre_eV": -6.22, "lower_mark_eV": -7.9, "upper_mark_eV": -3.2}}, "states_at_the_fermi_level_per_eV_per_atom": 0.089, "mean_states_per_eV_per_atom_in_ranges_from_the_fermi_level": {"−1.5 to 0 eV": 0.52, "−0.3 to 0 eV": 0.34, "0 to 0.3 eV": 0.08, "0 to 1.5 eV": 0.58}, "shares_at_the_fermi_level_percent": {"Rh 4d": 86, "C 2p": 3, "Sc 3d": 1, "the rest": 10}, "states_at_the_fermi_level_per_eV_per_atom_of_its_element": {"Sc 3d": 0.004, "Rh 4d": 0.13, "C 2p": 0.015}}, "ground_state": {"method": "r²SCAN", "program": "our DFT code", "energy_above_hull_meV_per_atom": 75, "magnetic_order": "none"}, "notes_on_the_results": {"notes": ["Within 1.5 eV of the Fermi level the density of states, per eV and atom and averaged over about 0.1 eV, is highest (1.10) at the lower end of that range. Within 1.5 eV of the Fermi level it is lowest (0.063) at +0.05 eV."]}, "run_times": {"this_property": ["Our DFT code, r²SCAN single point with density of states (5 atoms, 9×9×9 k-mesh, 16×16×16 k-mesh for the density of states): 10 s on 4 vCPUs (Intel Xeon)."]}}